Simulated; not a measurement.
{"fragment": "cyclo[CH2CH2CH2CH2CH2]", "formula": "C5H10", "face": "Al₃Sc(111)", "about": "Part of a network of reactions for the thermal atomic layer deposition of Al3Sc on itself. The slab was cut from the crystal at rev-vdW-DF2's lattice (a = 4.094 Å), and is 7.3 Å thick, with its lowest 50% of atoms held and Al and Sc outermost. In rev-vdW-DF2 it had the lowest surface energy of 9 endings of 5 low-index faces that aren't polar, each in its smallest cell, at chemical potentials midway between those of the film's equilibria with its two neighbouring solids. In rev-vdW-DF2's tests of this slab with Cl, CO and an adatom, a finer k-mesh than the energies' moved an energy of adsorption by up to 0.03 eV (2.3%), a wider cell (where the site was the same) by 0.04 eV (2.8%), and more held layers by 0.11 eV (7.6%), where the percentages are of those energies' mean size.", "method": "Plane-wave PAW DFT. rev-vdW-DF2 made the structures and vibrations, from starts that learned potentials proposed, and r²SCAN+rVV10, optB88-vdW and RPBE are single points on those structures. optB88-vdW is close kin to rev-vdW-DF2, so their agreement shows little, and RPBE has no dispersion, so it binds large fragments too weakly. A star marks what is adsorbed. Each fragment is alone in its cell on a clean face, where a film that grows is crowded and rough. Energies are electronic, with no zero-point energy unless they say so. The slab is Al48Sc16, with its lowest 32 atoms held, in a cell of 1.16 nm² by 27.5 Å, with a dipole correction. Its k-mesh is 2×2 shifted for structures and 3×3 shifted for energies, which are extrapolated from a Gaussian smearing of 0.2 eV. Each energy had a search for lower electronic states. rev-vdW-DF2's also tested for a magnet, and the other methods have spin only where it found one. Free molecules and solids were relaxed in rev-vdW-DF2 too, in cells and meshes of their own, and each method has one cutoff for them and the slab. Atoms count as bonded within 1.22 times the sum of their covalent radii plus 0.1 Å, and hollows of different stacking aren't told apart. Wavenumbers are with the slab held still, so by the reduced mass the stretch of a bond to one of its atoms is too low, by up to about half where that atom is much the lighter.", "search": "The learned potential PET-MAD relaxed 112 starts, which were made by docking it at random sites. It then tried 96 changes to the lowest. Another learned potential relaxed 144 more starts. DFT relaxed 5 of the proposed structures.", "known_errors": ["Against 9 binding energies of H, O and small molecules on Ru, Rh and Ir, derived from measurements, the mean absolute error was 0.33 eV (29% of the mean size) in rev-vdW-DF2, 0.49 (43%) in r²SCAN+rVV10, 0.33 (29%) in optB88-vdW and 0.29 (25%) in RPBE. In rev-vdW-DF2, all of them were too strong. RPBE's error is mostly that of NH₃ and two alkanes, which it binds too weakly or not at all. In rev-vdW-DF2, 7 differences between them of over 0.2 eV (0.61 on average) were 25% off, and 100% had the right sign. So rev-vdW-DF2 missed our pass mark (0.2 eV and 25%, with differences under 50% off and 85% right in sign). Trends between faces are barely tested. No measured case had a halogen, a precursor or a large ligand, or was on Mo or a compound.", "A random 75 early fragments were searched again, about three times as hard and from another seed. In rev-vdW-DF2 that found a state over 0.1 eV lower (3% of a mean formation energy) in 6 of them, by at most 0.8 eV. The larger ones among them had had about 50 to 65 starts on PET-MAD, where later ones have 112."], "adsorption_energy_eV": {"reaction": "cyclo[CH2CH2CH2CH2CH2](g) → cyclo[CH2CH2CH2CH2CH2]*", "rev-vdW-DF2": -0.47, "r²SCAN+rVV10": -0.49, "optB88-vdW": -0.52, "RPBE": 0.13, "range": "0.65 eV, 161% of their mean size (0.05 eV without RPBE)", "signs": "differ, but only by RPBE's"}, "formation_energy_eV": {"reaction": "5 CH4(g) → cyclo[CH2CH2CH2CH2CH2]* + 5 H2(g)", "rev-vdW-DF2": 2.99, "r²SCAN+rVV10": 3.44, "optB88-vdW": 2.95, "RPBE": 4.23, "range": "1.28 eV, 38% of their mean size (0.49 eV without RPBE)", "signs": "agree"}, "desorption": {"about": "Whole, by detailed balance with an ideal gas, assuming that every collision sticks with no barrier, on 15 sites a nm². It may react sooner. The adsorbate's atoms vibrate harmonically on a rigid slab, with imaginary modes and those under 50 cm⁻¹ raised to that, which understates the entropy of what is loosely bound.", "°C": [200, 300, 400], "rev-vdW-DF2_zero_point_change_on_adsorbing_eV": 0.01, "free_energy_of_adsorption_at_10_Pa_eV": {"rev-vdW-DF2": [0.73, 0.96, 1.2], "r²SCAN+rVV10": [0.71, 0.95, 1.18], "optB88-vdW": [0.67, 0.91, 1.15]}, "log10_rate_constant_per_s": {"rev-vdW-DF2": [11.7, 12.4, 12.9], "r²SCAN+rVV10": [11.5, 12.3, 12.8], "optB88-vdW": [11.1, 11.9, 12.5], "range": [0.6, 0.5, 0.4]}, "unbound_at_this_structure_or_too_weakly_bound_for_a_rate_in": ["RPBE"]}, "in_rev-vdW-DF2": {"bonded": "C to 1 Sc", "bonds_to_the_slab_Å": {"C13–Sc(s)": [2.81]}, "own_bonds_Å": {"C1–C4": 1.54, "C4–C7": 1.53, "C7–C10": 1.54, "C1–C13": 1.55, "C10–C13": 1.55}, "bader_charge_e": -0.1, "bader_charges_e": {"C1": 0.03, "C4": 0.04, "C7": 0.04, "C10": 0.04, "C13": -0.03}, "work_function_eV": {"clean": 4.43, "with_it": 4.04}, "d_band_centre_of_the_bonded_atoms_when_clean_eV": 1.95, "largest_move_of_a_slab_atom_Å": 0.11, "wavenumbers_cm-1": "4 33 34 63 76 94 204 267 540 608 802 826 847 881 887 893 963 965 1014 1033 1134 1136 1166 1189 1224 1231 1270 1291 1293 1300 1434 1438 1440 1454 1490 2767 2807 2925 2933 2937 2939 2981 2982 2996 2999", "poses_and_their_eV_above_it_on_the_structures_mesh": [["H to 1 Sc", 0.0], ["C to 1 Sc", 0.0]], "structure_Å": "C1 0.00 0.00 3.62; H2 1.10 -0.10 3.59; H3 -0.23 1.02 3.29; C4 -0.52 -0.31 5.04; H5 -1.51 0.15 5.18; H6 0.14 0.07 5.83; C7 -0.65 -1.84 5.04; H8 -1.25 -2.23 5.87; H9 0.35 -2.29 5.11; C10 -1.27 -2.14 3.66; H11 -2.36 -2.01 3.70; H12 -1.08 -3.17 3.31; C13 -0.65 -1.08 2.72; H14 -1.45 -0.62 2.09; H15 0.12 -1.55 2.07; Sc(s) -0.67 -1.09 -0.09"}, "run_times": ["a search for a fragment's poses with the learned potential PET-MAD (79 atoms): 834 s on 16 vCPUs (AMD EPYC).", "relaxations with a learned potential, and not DFT (79 atoms): 13 s on one shared H100.", "rev-vdW-DF2 relaxation of a slab, 6 runs (64 to 79 atoms): 17 to 257 s each on 16 vCPUs (AMD EPYC, Intel Xeon).", "rev-vdW-DF2 single point on a slab, with a search for lower electronic states, 4 runs (64 to 79 atoms): 16 to 208 s each on 16 vCPUs (AMD EPYC).", "r²SCAN+rVV10 single point on a slab, with a search for lower electronic states, 2 runs (64 to 79 atoms): 87 to 159 s each on 16 vCPUs (AMD EPYC).", "optB88-vdW single point on a slab, with a search for lower electronic states, 2 runs (64 to 79 atoms): 23 to 42 s each on 16 vCPUs (AMD EPYC).", "RPBE single point on a slab, with a search for lower electronic states, 2 runs (64 to 79 atoms): 19 to 26 s each on 16 vCPUs (AMD EPYC).", "rev-vdW-DF2 force constants of an adsorbate by finite differences in the DFT code, 3 runs (79 atoms): 427 to 515 s each on 16 vCPUs (AMD EPYC)."]}